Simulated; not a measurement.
{"formula": "Ag2GeO3", "space_group": "P2_12_12_1", "property": "point defect", "of": {"defect": "Ga on Ge's site"}, "method": {"name": "HSE06 supercell at one k-point, with the atoms held where r²SCAN left them after a search in PBEsol, and corrected for its size", "program": "VASP 6.6.1, with our DFT code for the band gap and the permittivities, and pydefect 0.10.1 for the correction", "known_error": "Only two deep acceptors' levels were checked, which were 0.06 and 0.13 eV deeper than measured; it binds localised holes less deeply than our study in r²SCAN, by up to 2 eV in the widest gaps."}, "notes": ["Only the nearest neighbours are listed, so longer bonds may be left out.", "The remaining notes are on the crystal's structure and ground state.", "r²SCAN puts Cu's and Ag's filled d levels too high, so such a compound's gap is typically 0.8 to 1.5 eV too narrow, and can close."], "caution": "Some of these results are doubtful; see the notes after them.", "structure": {"cell": {"a": 4.655, "b": 6.985, "c": 10.569}, "sites": [["Ag", "4a", 0.0174, 0.1039, 0.2729], ["Ag", "4a", 0.0905, 0.1292, 0.6245], ["Ge", "4a", 0.019, 0.6319, 0.5646], ["O", "4a", 0.1516, 0.9154, 0.959], ["O", "4a", 0.1945, 0.6436, 0.7107], ["O", "4a", 0.2279, 0.3282, 0.9404]], "relaxed_in": "r²SCAN", "starting_structure": "a calculated one from the Materials Project"}, "values": {"host_band_gap_eV": 1.31, "stable_charges": [0, -1], "further_charges_may_be_stable": true, "transition_levels": [{"charges": "0/-1", "above_valence_band_eV": 0.42, "below_conduction_band_eV": 0.89}]}, "ground_state": {"method": "r²SCAN", "program": "our DFT code", "energy_above_hull_meV_per_atom": 15, "magnetic_order": "none"}, "notes_on_the_results": {"notes": ["Charges from +1 to −1 were calculated, in a supercell of 96 atoms whose images lie 11.6 Å apart. There, at one mean-value k-point, away from Γ, VASP relaxed six defect structures with PBEsol, and then, with r²SCAN, the best at each charge that the defect held. A relaxation stops, often at its first step in the second functional, once it is predicted to gain under 4 meV more in the first or 8 meV in the second, and that gain is counted. One that runs out of steps may have up to 50 meV left. The size correction (after Kumagai and Oba) uses a static permittivity of 9.2 to 9.7 by axis, from our DFT code's perturbation theory with r²SCAN. That functional gives this crystal a direct gap of only 0.51 eV, so the permittivity is a rough one, from a coarse k-mesh that avoids the points of high symmetry.", "VASP then ran HSE06 on three of the defect's structures and on the perfect cell, with the atoms held. Those are the states that were stable in r²SCAN or might become so, and the hybrid hasn't tested any other charge. The valence-band top is the perfect cell's highest level, moved by r²SCAN's step from its k-point to the true top, and the gap of 1.3 eV is HSE06's by our DFT code.", "As the Fermi level rises through the gap, the defect's charge goes from 0 to −1. (0/−1) lies 0.42 eV above the valence-band top and 0.89 eV below the conduction-band bottom. No positive state was found to be stable in the gap (but no starting structure put a second hole into the first one's distortion).", "Counting from the valence-band top, the study from r²SCAN's energies, in the same gap, has (0/−1) at 0.59 eV. That study's energy at a charge of 0 isn't plain r²SCAN's, whose self-interaction tends to spread a carrier. The trapped hole's energy is taken from its orbital, as calculated in the same structure without that carrier.", "At a charge of −1, it has 4 O at 1.82 to 1.89 Å, where Ge had 4 O at 1.73 to 1.79 Å. At a charge of 0, with one unpaired electron and 60% of the atoms' spin on one Ag and one O, it has 4 O at 1.83 to 1.87 Å, where Ge had 4 O at 1.73 to 1.79 Å.", "With self-interaction taken out, the study in r²SCAN traps a hole 0.59 eV from the valence-band top, at a charge of 0. Methods can differ by half an eV or more on such a carrier, even on one structure."]}, "run_times": {"this_property": ["Our DFT code, r²SCAN single point (24 atoms, 36 k-points): 24 s on 4 vCPUs (AMD EPYC).", "Our DFT code, HSE06 single point with band energies (24 atoms, 64 k-points, bands at 1 k-point): 2.7 min on 32 vCPUs (AMD EPYC).", "Our DFT code, r²SCAN single point with band energies (24 atoms, 64 k-points, bands at 4 k-points): 1.7 min on 4 vCPUs (Intel Xeon).", "Our DFT code, r²SCAN DFPT permittivity and Born charges with their ground state (24 atoms, 30 k-points): 5.7 min on 16 vCPUs (AMD EPYC).", "Our DFT code, r²SCAN DFPT Γ-point phonons with their ground state (24 atoms, 30 k-points): 79 min on 16 vCPUs (AMD EPYC).", "pydefect, finite-size charge corrections, 12 runs: 2 to 3 s each on 4 vCPUs (AMD EPYC), summing to 26 s.", "Its runs, timed or not, include those on the perfect crystal, and the semilocal search for the defect's structures."]}}